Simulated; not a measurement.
{"formula": "CePtBi", "space_group": "F-43m", "property": "quasiparticle band gap", "method": {"name": "G₀W₀ from r²SCAN, without phonons or spin–orbit coupling", "program": "VASP 6.6.1", "known_error": "In our one test on a compound of trivalent cerium, Ce₂O₃, G₀W₀ lay 0.8 eV under the measured optical gap from r²SCAN, and 0.2 above it from HSE06."}, "notes": ["The remaining notes are on the crystal's structure and ground state.", "r²SCAN leaves the 4f electron of trivalent Ce at the Fermi level, which can make an insulator a metal. A partly filled 4f shell has several states in r²SCAN, and a calculation can end in one that is up to 0.1 eV per atom above the lowest.", "r²SCAN+rVV10 can choose the wrong magnetic order, or give one to a crystal that really has none."], "caution": "The crystal's structure or ground state is in some doubt; see the notes after the results.", "values": {"band_gap_eV": null}, "structure": {"cell": {"a": 6.831}, "sites": [["Ce", "4a", 0, 0, 0], ["Pt", "4c", 0.25, 0.25, 0.25], ["Bi", "4b", 0.5, 0.5, 0.5]], "relaxed_in": "r²SCAN+rVV10", "starting_structure": "a calculated one from the Materials Project"}, "ground_state": {"method": "r²SCAN+rVV10", "program": "our DFT code", "energy_above_hull_meV_per_atom": 0, "band_gap_eV": 0.14, "band_gap_with_spin_orbit_eV": 0.14, "magnetic_order": "antiferromagnetic"}, "notes_on_the_results": {"notes": ["G₀W₀ gives no result, since VASP's run in r²SCAN ended with no gap, and so would screen the crystal as a metal.", "The remaining notes are on the crystal's structure and ground state.", "In our tests on intermetallic compounds and pnictides of trivalent Ce, HSE06 closed so narrow a gap in about half, and widened it in most others. So the gap in r²SCAN+rVV10 can be too wide as well as too narrow, and the crystal may be a metal."]}, "run_times": {"this_property": ["VASP, G₀W₀@r²SCAN quasiparticle energies with their ground state, 2 runs (6 atoms, 416 bands, 100 eV screening cutoff, spin-polarised): 3.3 min (4 k-points) and 8.7 min (16 k-points) on 16 vCPUs (Intel Xeon).", "VASP, ground state for G₀W₀, unfinished, 2 runs (6 atoms, 2 k-points): 2.8 min each on 16 vCPUs (AMD EPYC).", "Together these used 4.7 vCPU-hours."]}}